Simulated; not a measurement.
{"formula": "Sr2TaNiS5", "space_group": "P2_1", "property": "magnetic ground state among collinear orders", "method": {"name": "r²SCAN", "program": "dft", "known_error": "On insulators without a U in our tests, it told rightly whether a magnet has a net moment or is an antiferromagnet in 124 of 135, missed measured ordered moments by 0.4 μB on average, and gave an order to 9 of 22 that really have none. Its competing phases and elements may have used any of our builds. Put on one zero, their energies agreed within 0.13 meV per atom in nine of ten, but about one magnetic run in fifty ended in another state."}, "notes": ["The moments are spins alone, and a site's is that within a sphere whose radius is about 0.4 of its atom's shortest bond.", "A label such as Ni1 counts that element's sites, in the structure's order.", "The values with spin–orbit coupling rest on a further run, with no atom moved and the spins started along c. All the others leave it out.", "r²SCAN's large moments can open a gap in a chalcogenide or pnictide of Fe, Co or Ni that is really a metal, as FeSe is, though a real gap may also be over twice as wide."], "caution": "Some of these results are doubtful; see the notes after them.", "structure": {"cell": {"a": 7.472, "b": 12.052, "c": 8.787, "beta": 102.24}, "sites": [["Sr", "2a", 0.055, 0, 0.2265], ["Sr", "2a", 0.0639, 0.6374, 0.2394], ["Sr", "2a", 0.4401, 0.502, 0.7626], ["Sr", "2a", 0.4429, 0.1356, 0.7542], ["Ni", "2a", 0.2088, 0.7569, 0.8307], ["Ni", "2a", 0.2946, 0.2541, 0.1328], ["Ta", "2a", 0.0779, 0.3343, 0.3878], ["Ta", "2a", 0.396, 0.8302, 0.6152], ["S", "2a", 0.027, 0.3527, 0.1122], ["S", "2a", 0.1447, 0.977, 0.5802], ["S", "2a", 0.1501, 0.687, 0.5946], ["S", "2a", 0.1709, 0.3206, 0.6807], ["S", "2a", 0.2487, 0.6048, 0.9848], ["S", "2a", 0.253, 0.0949, 0.0068], ["S", "2a", 0.3307, 0.8235, 0.3213], ["S", "2a", 0.3456, 0.1921, 0.3832], ["S", "2a", 0.3499, 0.47, 0.4105], ["S", "2a", 0.4632, 0.861, 0.888]], "relaxed_in": "r²SCAN", "starting_structure": "a calculated one from the Alexandria database"}, "values": {"magnetic_order": "antiferromagnetic", "kind_of_order_is_decided_in_this_method": true, "net_moment_μB_per_formula_unit": 0.0, "site_moments_μB": {"Ni1": [0.31, -0.31], "Ni2": [1.16, -1.16], "Ta1": [0.06, -0.06], "Ta2": [0.1, -0.1], "S1": [0.04, -0.04], "S10": [0.06, -0.06], "S8": [0.06, -0.06], "S6": [0.09, -0.09]}, "with_spin_orbit": {"sizes_of_spin_moments_μB": {"Ni": {"from": 0.3, "to": 1.15}}}, "without_it_on_the_same_k_points": {"sizes_of_spin_moments_μB": {"Ni": {"from": 0.31, "to": 1.16}}}, "list_of_orders_from_another_structure_or_filling": [{"order": "spins opposed in none of the Ni–Ni pairs at 3.72 Å, all at 6.57 Å and none at 8.66 Å", "energy_meV_per_magnetic_atom": -14.9}, {"order": "spins opposed in none of the Ni–Ni pairs at 3.72 Å, all at 6.57 Å and all at 8.66 Å", "energy_meV_per_magnetic_atom": -11.9}, {"order": "spins opposed in none of the Ni–Ni pairs at 3.72 Å, half at 6.57 Å and half at 8.66 Å", "energy_meV_per_magnetic_atom": -5.6}, {"order": "parallel spins", "energy_meV_per_magnetic_atom": 0}, {"order": "the ground state's order (spins opposed in half of the Ni–Ni pairs at 3.72 Å, all at 6.57 Å and 1/4 at 8.66 Å)", "energy_meV_per_magnetic_atom": 2.0}, {"order": "spins opposed in all of the Ni–Ni pairs at 3.72 Å, all at 6.57 Å and half at 8.66 Å", "energy_meV_per_magnetic_atom": 100}]}, "ground_state": {"method": "r²SCAN", "program": "dft", "energy_above_hull_meV_per_atom": 82}, "notes_on_the_results": {"notes": ["By their coarse meshes of k-points, the list's energies can be several meV off.", "The runs in the list of orders had another structure, spin state or filling of the orbitals than the ground state, so their energies don't measure the coupling of its spins.", "The crystal's relaxation began in space group Cmc2_1 with 18 atoms in the primitive cell, and didn't keep that symmetry.", "Spins are opposed in all of the Ni2–Ni2 pairs at 7.36 Å and in all at 7.47 Å. The spins form (1 0 −1) layers 2.0 to 4.2 Å apart, two up and two down.", "This is the lowest state found from 11 collinear starts. The list's distances and energies, per magnetic atom, are from rougher runs with fewer k-points, on the structure to which parallel spins first relaxed. With the two compared states relaxed and with the full k-points, this state lies 15.9 meV per magnetic atom below parallel spins. The order that is lowest in the list ends 91 meV per magnetic atom above this one. It seems to lack the change of structure that this one has. So that difference may be no coupling of the spins, and the pattern of the opposed spins is in doubt. The list leaves out further states, from +2.4 up. In the list, the states at −14.9, −11.9, −5.6, 0 and +100 are metals. The atoms that count as magnetic here are half of the Ni.", "This order ends lower than in the list, after a relaxation that shifts atoms by up to 0.20 Å.", "Parallel spins gain 81 meV per magnetic atom by a distortion that changes the crystal's symmetry, to which an opposed order led, and the comparison allows for that."]}}